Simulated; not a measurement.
{"formula": "La5Pd5Ag2", "space_group": "C2/m", "property": "plasma frequency and Fermi velocity", "method": {"name": "r²SCAN", "program": "The DFT code and BoltzTraP2 26.3.1", "known_error": "In our tests on 28 metals, its plasma frequencies missed the measured ones by 13% in the median and were mostly too high, most of all in the magnets Fe and FeSn, at 1.7 and 2.6 times the measured."}, "notes": ["BoltzTraP2 interpolated the bands from 4147 irreducible k-points. The sums over the Fermi surface are at 300 K, without spin–orbit coupling. The plasma frequency is Drude's, unscreened. All electrons are taken to have one mean free path λ, which isn't calculated. Correlations that make electrons heavier are left out."], "values": {"plasma_frequency_eV": 2.68, "rms_fermi_velocity_1e5_m_per_s": 3.3, "resistivity_times_mean_free_path_1e-16_ohm_m2": 24.4, "lowest_plasma_frequency_eV": 2.13, "highest_plasma_frequency_eV": 2.95, "resistivity_times_mean_free_path_along_best_axis_1e-16_ohm_m2": 20.1, "resistivity_times_mean_free_path_along_worst_axis_1e-16_ohm_m2": 34.9}, "structure": {"cell": {"a": 15.438, "b": 4.142, "c": 11.423, "beta": 125.29}, "sites": [["La", "2a", 0, 0, 0], ["La", "4i", 0.1047, 0, 0.4297], ["La", "4i", 0.1861, 0, 0.8232], ["Pd", "2d", 0, 0.5, 0.5], ["Pd", "4i", 0.281, 0, 0.3381], ["Pd", "4i", 0.4211, 0, 0.1165], ["Ag", "4i", 0.3599, 0, 0.7481]], "relaxed_in": "r²SCAN", "starting_structure": "a calculated one from the Alexandria database"}, "ground_state": {"method": "r²SCAN", "program": "dft", "energy_above_hull_meV_per_atom": 74, "magnetic_order": "none"}, "notes_on_the_results": {"notes": ["The plasma frequency is 2.95 eV at 17° from a, 2.87 along b and 2.13 at 17° from the normal to the ab plane, with a root mean square of 2.68. On their own k-mesh, these sums have 0.62 states per eV and atom at the Fermi level.", "The resistivity times λ is 20.1 × 10⁻¹⁶ Ω m² at 16° from a, 22.4 along b and 34.9 at 16° from the normal to the ab plane, with a harmonic mean of 24.4."]}, "run_times": {"this_property": ["r²SCAN single point with band energies, 14 runs (12 atoms, 180 k-points): from 12 s (bands at 69 k-points) to 97 s (bands at 829 k-points) on 16 vCPUs, summing to 11 min.", "BoltzTraP2, band interpolation and Boltzmann transport, 4 runs (12 atoms, 7 bands): from 3 s (69 irreducible k-points) to 9 s (1,440 irreducible k-points) on 4 vCPUs (Intel Xeon), summing to 18 s.", "BoltzTraP2, band interpolation and Boltzmann transport (12 atoms, 7 bands, 4,147 irreducible k-points): 38 s on 32 vCPUs (AMD EPYC).", "Together these used 3.3 vCPU-hours."]}}